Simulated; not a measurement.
{"formula": "Sr3Mg2Cu2Sb4", "space_group": "P-3m1", "property": "large polarons", "method": {"name": "r²SCAN+rVV10, by Fröhlich's model and Feynman's solution of it, from the band masses, the Born charges and the vibrations at Γ, with the response to a field in r²SCAN", "program": "dft", "known_error": "In our tests on six simple semiconductors and halides, the electrons' coupling lay within 20% of the value that follows from measurements in five (listed by Devreese, arXiv:cond-mat/0004497) and was half of it in CuCl (whose measured phonon we took from memory), and holes, edges of d or f bands and compounds of Pb, Bi or Po weren't tested."}, "notes": ["Spin–orbit coupling is left out. Where an edge is made of the levels of Sb, other than s levels, it can change that carrier's mass severalfold, and the other values change with the mass.", "Masses are in electron masses, at the polar phonons' energy from each band edge, and α is the Fröhlich coupling. The model leaves out short-range forces, which can trap a carrier whatever its α.", "The remaining notes are on the crystal's structure and ground state.", "With spin–orbit coupling a gap in r²SCAN+rVV10 is usually too narrow, so it needn't be nearer the real one than the gap without."], "caution": "Some of these results are doubtful; see the notes after them.", "structure": {"cell": {"a": 4.58, "c": 16.632}, "sites": [["Sr", "1a", 0, 0, 0], ["Sr", "2c", 0, 0, 0.2612], ["Mg", "2d", "1/3", "2/3", 0.4408], ["Cu", "2d", "1/3", "2/3", 0.8687], ["Sb", "2d", "1/3", "2/3", 0.1305], ["Sb", "2d", "1/3", "2/3", 0.6158]], "relaxed_in": "r²SCAN+rVV10", "starting_structure": "a calculated one from the Alexandria database"}, "values": {"electron_frohlich_coupling": 0.597, "electron_polaron_binding_meV": 13, "electron_polaron_mass_m_e": 0.42, "hole_frohlich_coupling": 0.408, "hole_polaron_binding_meV": 8.7, "hole_polaron_mass_m_e": 0.24, "mean_longitudinal_polar_phonon_meV": 21}, "ground_state": {"method": "r²SCAN+rVV10", "program": "dft", "energy_above_hull_meV_per_atom": 11, "magnetic_order": "none"}, "notes_on_the_results": {"notes": ["ε∞ is 10.66 and ε₀ is 15.8, and 1/ε∞ − 1/ε₀, as a mean over directions, is 0.0308. The longitudinal polar modes that screen most lie between 15 and 32 meV.", "Electrons, at M: the conductivity mass is 0.36, and α uses ⟨√m⟩² = 0.52. Summed over the polar modes, α is 0.60, and with a mean phonon of 21 meV the length √(ħ/2mω) is 18.5 Å. The polaron is bound by 12.7 meV, and its mass is 0.42. With the band's anisotropy, the coupling is taken to add to the polaron's mass as α = 0.84 would in a round band. By direction and band, the masses run from about 0.14 to 2.3 or more, so one mass stands for them only roughly.", "Holes, at Γ: the conductivity mass is 0.22, and α uses ⟨√m⟩² = 0.24, over 2 bands. Summed over the polar modes, α is 0.41, and with a mean phonon of 21 meV the length √(ħ/2mω) is 27.3 Å. The polaron is bound by 8.7 meV, and its mass is 0.24. With the band's anisotropy, the coupling is taken to add to the polaron's mass as α = 0.49 would in a round band. By direction and band, the masses run from about 0.066 to 1.3 or more, so one mass stands for them only roughly.", "With so narrow a calculated gap, ε∞ and a light band's mass can be far off, and the polarons' values with them.", "The remaining notes are on the crystal's structure and ground state.", "In r²SCAN+rVV10, a gap as narrow as this crystal's is often half the real one, or less."]}, "run_times": {"this_property": ["r²SCAN+rVV10 finite-difference Γ-point phonons with their ground state (11 atoms, 98 k-points): 62 s on 16 vCPUs (AMD EPYC).", "r²SCAN DFPT permittivity and Born charges with their ground state (11 atoms, 98 k-points, 300-point k-mesh for the density and further k-points of its own for the field's response): 2.3 min on 16 vCPUs (AMD EPYC).", "r²SCAN+rVV10 single point with band energies, 2 runs (11 atoms, 98 k-points): 7 s (bands at 56 k-points) and 13 s (bands at 98 k-points) on 16 vCPUs (AMD EPYC).", "Together these used 58 vCPU-minutes."]}}